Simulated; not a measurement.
{"subject": "InAs with Cd on 6.25% of the In sites (1.1×10²¹ cm⁻³)", "series": ["Dopants on 6.25% of the In sites of InAs (1.1×10²¹ cm⁻³)", "Cd on In in InAs"], "host": {"name": "InAs", "space_group": "F-43m", "conventional_vectors_ang": {"a": [6.082, 0.0, 0.0], "b": [0.0, 6.082, 0.0], "c": [0.0, 0.0, 6.082]}, "about": "Its lattice was relaxed beforehand in our DFT code, with r²SCAN+rVV10.", "conduction_edge_at": "Γ", "valence_edge_at": "Γ"}, "cell": {"about": "One neutral dopant in a periodic cell with the undoped lattice, so the dopants form an ordered array, all of them substitutional, with no pairs, clusters or compensating defects. It doesn't show whether so much can be dissolved, or how much of it would be active in a real sample. In particular, one neutral dopant can't form a negative DX centre by taking another's electron.", "formula": "In15As16Cd", "nearest_dopants_apart_ang": 10.5, "vectors_ang": [[-6.082, 6.082, 6.082], [6.082, -6.082, 6.082], [6.082, 6.082, -6.082]]}, "structure": {"method": "r²SCAN in VASP 6.6.1 (our patched build), on a k-mesh of 3×3×3, through Γ, with our own optimiser. PBEsol first relaxed 6 starts with no symmetry in a cell of 64 atoms: the dopant on its site, with its neighbours moved out or in, with a bond broken in either of two ways, and shaken. r²SCAN then relaxed the lowest few there, each with the symmetry that it nearly had, and the best once more with no symmetry and a bond stretched. The lowest, and up to three others that might be lower at this concentration, were then relaxed in this cell. A form with less symmetry is taken only if it's lower by about 0.03 eV. In r²SCAN, a dopant whose valence differs from the replaced atom's began with a moment, and unless one is given lost it, or was lower without it. A hybrid's own relaxation, which wasn't run, might trap a carrier that this leaves free.", "site": "In site, beside 4 As", "point_group": "-43m", "keeps_the_site's_symmetry": true, "dopant's_move_ang": 0.0, "bonds_ang": ["As 2.622", "As 2.622", "As 2.622", "As 2.622"], "the_replaced_atom's_bonds_ang": ["As 2.634", "As 2.634", "As 2.634", "As 2.634"], "atoms_near_the_dopant_ang": ["Cd 0.000 0.000 0.000", "As 1.514 -1.514 -1.514", "As -1.514 1.514 -1.514", "As -1.514 -1.514 1.514", "As 1.514 1.514 1.514"]}, "lattice_strain": {"method": "r²SCAN in VASP 6.6.1 (our patched build): the doped cell's stress, less the undoped cell's and corrected for the plane waves' cutoff and the forces left on its atoms, over the host's stiffness. This is the strain that would free the cell, to first order, averaged over the dopant's orientations. It includes the free carriers' own effect. The bands below are at the undoped lattice, and the gap's further change is the undoped host's under this strain, in r²SCAN.", "known_error": "Against measured lattices, for 17 dopants in Si, Ge, diamond, GaAs, GaSb and two oxides, the median error in the strain over the dopants' density was 0.25 Å³, or 9%, with every sign right, which passed our check. In those oxides, Nb's in SrTiO₃ was 1% too large, and Sn's in In₂O₃ 37% too small. It has no layered host.", "mean_linear_strain_percent": -0.061, "linear_strain_over_the_dopants'_density_ang3": -0.55, "gap's_further_change_eV": 0.01}, "bands": {"method": "Each method is a self-consistent run in VASP 6.6.1 (our patched build) on the structure above, with a Gaussian smearing of 0.08 eV and no spin–orbit coupling. Our own script unfolds its orbitals by projecting them on the host's Bloch states. A doped cell's band edge is where most of the weight of the host's edge state has gone, so the dopant's own states may lie in the gap beyond it. Where the dopant splits degenerate states, an edge or valley is the mean of those that fold onto one k-point of the cell. Changes are from the same cell with no dopant, and an edge's own shift is against the mean potential at the cores of the host's atoms beyond the dopant's neighbours. A share on an atom is that of the weight within all the atoms' spheres. Carriers count as free where over half of their orbital (or 35%, if that gives a whole number of them) lies on the host's few states nearest the edge, or nearly all on its nearest dozen, and the edge itself holds some. Two filled orbitals that share one such state evenly count as one. The plane waves reach 330 eV, with the PAW files As_GW, Cd_GW and In_d_GW. The undoped host's Fermi surface for that many carriers comes from fine k-meshes of its primitive cell, in the same method, at 0 K, and gives the rigid bands' values. The unfolded band's shift and slope at 4 pairs of k-points then give the values with the dopant, and those with the same carriers in a uniform background in its place. Those points lie away from the array's Bragg planes, on HSE06's surface for the nearest of 0.5, 1, 2 or 3 carriers in the cell. An ordered array also slows an orbital just by mixing in the host's states that it folds nearby, as a random alloy wouldn't. So the slope is divided by that which the same mixture of up to 14 of the nearest would have in the rigid bands. The Fermi level and the edges keep the array's repulsion between those states, except among nearly level ones, whose mean is taken. The optical mass is ne²/ε₀ωp², with ωp unscreened, so a measured plasma edge lies lower by about √ε∞. It has no enhancement by phonons. None of these functionals has the carriers' dynamical screening, which narrows a real doped crystal's gap, and only the hybrid has part of their exchange. The absorption edge is the lowest vertical transition that the carriers don't block, whether or not it's allowed, with no excitons or band tails. The band that holds no carriers is taken to shift as its edge does. The array folds host states near the valence edge onto each other, and the dopant's self-consistent potential mixes them. The scattering potential is the root-mean-square matrix element between those that first become nearly level, about 0.26 eV from the edge and 0.73 Å⁻¹ apart, times the cell's volume. Where a second band is nearly level at the same wavevector, the mean includes the element with it too, which may be zero by symmetry. In the Born approximation the rate of scattering between them goes as its square. It isn't a mobility, and says nothing of scattering between other states. It's left out where the dopant mixes them strongly with further levels.", "known_error": "The masses missed our check against measured plasma energies: for 10 pairs of host and dopant, HSE06's median error was 32%, and the meta-GGAs' 19 to 34%. In HSE06, Mo in In₂O₃ got no mass, and counts as a miss. P in Ge was within 1%, Sn in In₂O₃ about 10% too light, C in GaAs 45% too heavy, and Nb in SrTiO₃ 65% too light. Two labs' masses for Al in ZnO themselves differ by a factor of 1.8. The rise of the absorption edge, or of the Fermi level over the valence edge, missed our check: for 10 donors in oxides and GaN, HSE06's was always above the measured one, by a median of 0.24 eV, or 82%, and the meta-GGAs' by 0.23 to 0.29 eV. It had the right order in 39 of the 41 pairs of one lab's samples that differ by over 0.05 eV. The gap's narrowing by carriers missed our check: for Si in β-Ga₂O₃ and Zn in GaAs, HSE06 gave only about 12% of that inferred from measurements, and the meta-GGAs about 5%. In our tests on F in ZnO and Al in Si, a cutoff of 620 eV with finer grids moved the meta-GGAs' change of gap, Fermi level and mass by at most 1%. For Al in 54 atoms of Si, a finer k-mesh moved HSE06's by 3%, 1% and under 1%. The array's shape matters. For 147 dopants in two shapes of cell, scaled to one concentration, r²SCAN's change of gap differed by a median of 0.012 eV (28% of it), and for one in ten by over 0.04 eV, or more than its own size. Between two shapes of cell, for 120 donors and acceptors in r²SCAN, the dopant's effect on the Fermi level differed by a median of 0.006 eV (2% of its depth), and for one in ten by over 0.04 eV (9%). Its effect on the mass differed by under 4% of the mass for nine in ten. ", "HSE06, a screened hybrid": {"k_mesh": "2×2×2, shifted off Γ", "spin": "It was run without spin.", "outcome": "Each dopant gives 1 free hole to the host's valence band, or 1.1×10²¹ cm⁻³.", "undoped_gap_eV": 0.377, "gap_change_eV": -0.005, "conduction_edge": {"shift_eV": 0.118, "weight_kept_percent": 99, "on_the_dopant_percent": 2.5}, "valence_edge": {"shift_eV": 0.122, "weight_kept_percent": 98, "on_the_dopant_percent": 2.8}, "free_holes": {"with_the_dopant": {"fermi_level_below_the_valence_edge_eV": 0.281, "fermi_level_below_the_conduction_edge_eV": 0.654, "absorption_edge's_rise_eV": 0.541, "optical_mass_in_electron_masses": 0.47, "unscreened_plasma_energy_eV": 1.81}, "undoped_in_a_uniform_background": {"gap_change_eV": -0.011, "fermi_level_below_the_valence_edge_eV": 0.299, "absorption_edge's_rise_eV": 0.553, "optical_mass_in_electron_masses": 0.472, "unscreened_plasma_energy_eV": 1.8}, "undoped_with_rigid_bands": {"fermi_level_below_the_valence_edge_eV": 0.295, "absorption_edge's_rise_eV": 0.56, "optical_mass_in_electron_masses": 0.471, "unscreened_plasma_energy_eV": 1.8, "states_at_the_fermi_level_per_eV_cm3": 6e+21}}, "band_at_the_fermi_surface": {"slope_over_the_undoped_band's": 1.0, "at_each_pair_of_k_points": [1.0, 1.0, 1.0, 1.0], "with_only_the_seven_nearest_put_down_to_the_array": 1.0, "with_the_array's_own_slowing": 0.96, "weight_kept_percent": 89, "on_the_dopant_percent": 3.9, "mostly_in_its_shell": "p", "on_the_replaced_atom_when_undoped_percent": 1.7}, "scattering_potential_for_holes_eV_ang3": 68.0}, "r²SCAN, a meta-GGA": {"k_mesh": "6×6×6, shifted off Γ", "spin": "It was run without spin.", "outcome": "Each dopant gives 1 free hole to the host's valence band, or 1.1×10²¹ cm⁻³.", "gap_change_eV": 0.017, "conduction_edge": {"shift_eV": 0.128, "weight_kept_percent": 98, "on_the_dopant_percent": 2.4}, "valence_edge": {"shift_eV": 0.111, "weight_kept_percent": 97, "on_the_dopant_percent": 3.1}, "free_holes": {"with_the_dopant": {"fermi_level_below_the_valence_edge_eV": 0.263, "fermi_level_below_the_conduction_edge_eV": 0.408, "absorption_edge's_rise_eV": 0.542, "optical_mass_in_electron_masses": 0.496, "unscreened_plasma_energy_eV": 1.76}, "undoped_in_a_uniform_background": {"gap_change_eV": 0.021, "fermi_level_below_the_valence_edge_eV": 0.28, "absorption_edge's_rise_eV": 0.563, "optical_mass_in_electron_masses": 0.497, "unscreened_plasma_energy_eV": 1.76}, "undoped_with_rigid_bands": {"fermi_level_below_the_valence_edge_eV": 0.282, "absorption_edge's_rise_eV": 0.545, "optical_mass_in_electron_masses": 0.492, "unscreened_plasma_energy_eV": 1.77, "states_at_the_fermi_level_per_eV_cm3": 6.3e+21}, "rigid_bands'_change_with_spin_orbit_coupling": {"fermi_level's_depth_eV": 0.102, "optical_mass_percent": 21}}, "band_at_the_fermi_surface": {"slope_over_the_undoped_band's": 0.99, "at_each_pair_of_k_points": [0.99, 0.99, 0.99, 0.99], "with_only_the_seven_nearest_put_down_to_the_array": 0.99, "with_the_array's_own_slowing": 0.94, "weight_kept_percent": 87, "on_the_dopant_percent": 4.3, "mostly_in_its_shell": "p", "on_the_replaced_atom_when_undoped_percent": 1.7}, "scattering_potential_for_holes_eV_ang3": 67.0}, "TASK, a meta-GGA made for band gaps": {"k_mesh": "6×6×6, shifted off Γ", "spin": "It was run without spin.", "outcome": "Each dopant gives 1 free hole to the host's valence band, or 1.1×10²¹ cm⁻³.", "gap_change_eV": 0.018, "conduction_edge": {"shift_eV": 0.14, "weight_kept_percent": 98, "on_the_dopant_percent": 2.7}, "valence_edge": {"shift_eV": 0.122, "weight_kept_percent": 97, "on_the_dopant_percent": 3.2}, "free_holes": {"with_the_dopant": {"fermi_level_below_the_valence_edge_eV": 0.27, "fermi_level_below_the_conduction_edge_eV": 0.942, "absorption_edge's_rise_eV": 0.538, "optical_mass_in_electron_masses": 0.483, "unscreened_plasma_energy_eV": 1.78}, "undoped_in_a_uniform_background": {"gap_change_eV": 0.024, "fermi_level_below_the_valence_edge_eV": 0.29, "absorption_edge's_rise_eV": 0.563, "optical_mass_in_electron_masses": 0.483, "unscreened_plasma_energy_eV": 1.78}, "undoped_with_rigid_bands": {"fermi_level_below_the_valence_edge_eV": 0.292, "absorption_edge's_rise_eV": 0.542, "optical_mass_in_electron_masses": 0.478, "unscreened_plasma_energy_eV": 1.79, "states_at_the_fermi_level_per_eV_cm3": 6.1e+21}}, "band_at_the_fermi_surface": {"slope_over_the_undoped_band's": 0.99, "at_each_pair_of_k_points": [0.98, 0.99, 0.99, 0.99], "with_only_the_seven_nearest_put_down_to_the_array": 0.98, "with_the_array's_own_slowing": 0.94, "weight_kept_percent": 87, "on_the_dopant_percent": 4.5, "mostly_in_its_shell": "d", "on_the_replaced_atom_when_undoped_percent": 1.6}, "scattering_potential_for_holes_eV_ang3": 73.0}, "LAK, a meta-GGA made for gaps and bonding": {"k_mesh": "6×6×6, shifted off Γ", "spin": "It was run without spin.", "outcome": "Each dopant gives 1 free hole to the host's valence band, or 1.1×10²¹ cm⁻³.", "gap_change_eV": -0.001, "conduction_edge": {"shift_eV": 0.122, "weight_kept_percent": 98, "on_the_dopant_percent": 2.4}, "valence_edge": {"shift_eV": 0.123, "weight_kept_percent": 97, "on_the_dopant_percent": 3.4}, "free_holes": {"with_the_dopant": {"fermi_level_below_the_valence_edge_eV": 0.252, "fermi_level_below_the_conduction_edge_eV": 0.839, "absorption_edge's_rise_eV": 0.489, "optical_mass_in_electron_masses": 0.514, "unscreened_plasma_energy_eV": 1.73}, "undoped_in_a_uniform_background": {"gap_change_eV": 0.009, "fermi_level_below_the_valence_edge_eV": 0.271, "absorption_edge's_rise_eV": 0.519, "optical_mass_in_electron_masses": 0.514, "unscreened_plasma_energy_eV": 1.73}, "undoped_with_rigid_bands": {"fermi_level_below_the_valence_edge_eV": 0.273, "absorption_edge's_rise_eV": 0.511, "optical_mass_in_electron_masses": 0.509, "unscreened_plasma_energy_eV": 1.73, "states_at_the_fermi_level_per_eV_cm3": 6.5e+21}}, "band_at_the_fermi_surface": {"slope_over_the_undoped_band's": 0.99, "at_each_pair_of_k_points": [0.98, 0.99, 0.99, 0.99], "with_only_the_seven_nearest_put_down_to_the_array": 0.99, "with_the_array's_own_slowing": 0.94, "weight_kept_percent": 86, "on_the_dopant_percent": 4.7, "mostly_in_its_shell": "p", "on_the_replaced_atom_when_undoped_percent": 1.7}, "scattering_potential_for_holes_eV_ang3": 72.0}}, "run_times": ["PBEsol relaxation of a doped cell in VASP, 6 runs (64 atoms): 191 to 654 s each on 8 vCPUs (AMD EPYC, Intel Xeon).", "r²SCAN relaxation of a doped cell in VASP, 2 runs (64 atoms): 878 to 2,952 s each on 32 vCPUs (AMD EPYC).", "r²SCAN relaxation of a doped cell in VASP (32 atoms): 508 s on 8 vCPUs (AMD EPYC).", "r²SCAN bands of the doped cell in VASP (32 atoms): 740 s on 16 vCPUs (AMD EPYC).", "r²SCAN stress of the doped cell in VASP (32 atoms): 644 s on 16 vCPUs (AMD EPYC).", "r²SCAN stress of the undoped cell in VASP (32 atoms): 982 s on 16 vCPUs (AMD EPYC).", "r²SCAN bands of the undoped cell in VASP (32 atoms): 598 s on 16 vCPUs (AMD EPYC).", "r²SCAN bands of the undoped cell with carriers in a uniform background in VASP (32 atoms): 562 s on 16 vCPUs (AMD EPYC).", "TASK bands of the doped cell in VASP (32 atoms): 573 s on 16 vCPUs (AMD EPYC).", "TASK bands of the undoped cell in VASP (32 atoms): 572 s on 16 vCPUs (AMD EPYC).", "TASK bands of the undoped cell with carriers in a uniform background in VASP (32 atoms): 587 s on 16 vCPUs (AMD EPYC).", "LAK bands of the doped cell in VASP (32 atoms): 845 s on 16 vCPUs (AMD EPYC).", "LAK bands of the undoped cell in VASP (32 atoms): 793 s on 16 vCPUs (AMD EPYC).", "LAK bands of the undoped cell with carriers in a uniform background in VASP (32 atoms): 782 s on 16 vCPUs (AMD EPYC).", "HSE06 bands of the doped cell in VASP (32 atoms): 1,565 s on 32 vCPUs (AMD EPYC).", "HSE06 bands of the undoped cell in VASP (32 atoms): 1,558 s on 32 vCPUs (AMD EPYC).", "HSE06 bands of the undoped cell with carriers in a uniform background in VASP (32 atoms): 1,735 s on 32 vCPUs (AMD EPYC)."]}